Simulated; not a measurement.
{"formula": "Mg4Ta2O9", "space_group": "P-3c1", "property": "a calculation that gave no result", "of": "the optical frequencies, with the atoms that move in each", "method": {"name": "lattice dynamics at Γ, starting from the crystal as relaxed in vdW-DF3-opt2", "program": "VASP 6.6.1", "in_general": "The harmonic frequencies at the zone centre of the primitive cell are calculated in the ground state's own method and magnetic order, for a metal or an insulator. They leave out the longitudinal shift, anharmonicity and the rest of the zone, so they can't show that a crystal is stable. Against 15 or more crystals' measurements, r²SCAN's and HSE06's highest frequency was typically 2 or 3% off, more if soft. Our DFT code gives the force constants, or VASP the forces on displaced atoms, from which our own scripts take them. The scripts impose the crystal's symmetry and the acoustic sum rule, and find the modes."}, "notes": ["Its times may leave out other runs that it had begun."], "structure": {"cell": {"a": 5.173, "c": 14.064}, "sites": [["Mg", "4d", "1/3", "2/3", 0.0166], ["Mg", "4d", "1/3", "2/3", 0.3091], ["Ta", "4c", 0, 0, 0.1426], ["O", "6f", 0.2887, 0, 0.25], ["O", "12g", 0.0286, 0.3472, 0.9154]], "relaxed_in": "vdW-DF3-opt2", "starting_structure": "a measured one from the Crystallography Open Database"}, "notes_on_the_results": {"notes": ["VASP's energy converged, but its forces still moved by over 0.0005 eV/Å between restarts, which our script counted as an unconverged SCF. That test of ours is probably too strict here."]}, "run_times": {"this_calculation": ["VASP, vdW-DF3-opt2 forces in one displaced cell for Γ phonons, 9 runs (30 atoms, 36 k-points): 13 to 17 min each on 16 vCPUs, summing to 2.3 h.", "VASP, vdW-DF3-opt2 forces in one displaced cell for Γ phonons, with its SCF unconverged (30 atoms, 36 k-points): 16 min on 16 vCPUs (Intel Xeon).", "Together these used 40 vCPU-hours."]}}